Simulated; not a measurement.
{"formula": "Sr4As2Se", "space_group": "Fd-3m", "property": "relaxed structure and formation energy", "method": {"name": "r²SCAN+rVV10", "program": "dft"}, "notes": ["A learned potential took the relaxation's first steps, and DFT finished it. No distortion of lower symmetry was looked for, except any that an order of spins or orbitals brings, so the crystal may be unstable against one.", "The hull is built from a list of measured and predicted phases of these elements, in the same method. Most of those were relaxed by a learned potential and then loosely by DFT, which in a few left the potential's cell as it was.", "The formation energy is relative to fcc Sr (ferromagnetic in r²SCAN+rVV10, unlike the real metal; the moments lower that metal by about 8 meV per Sr atom), grey As and trigonal Se.", "Our list of phases has no other structure of this formula, so none was compared.", "The gap in r²SCAN+rVV10 is typically 20 to 30% too narrow, by our tests."], "structure": {"origin_choice": 2, "cell": {"a": 12.915}, "sites": [["Sr", "32e", 0.2375, 0.2375, 0.2375], ["As", "16c", 0, 0, 0], ["Se", "8b", 0.375, 0.375, 0.375]], "relaxed_in": "r²SCAN+rVV10", "before_relaxation": {"source": "a calculated one from the Alexandria database", "space_group": "Fd-3m", "origin_choice": 2, "cell": {"a": 13.008}, "sites": [["Sr", "32e", 0.2375, 0.2375, 0.2375], ["As", "16c", 0, 0, 0], ["Se", "8b", 0.375, 0.375, 0.375]]}}, "values": {"formation_energy_eV_per_atom": -1.524, "energy_above_hull_meV_per_atom": 127, "cohesive_energy_eV_per_atom": 3.9, "band_gap_eV": 1.18, "gap_is_direct": true, "least_direct_gap_eV": 1.18, "density_g_per_cm3": 3.57, "volume_Å3_per_atom": 38.47, "magnetic_order": "none", "dimensions_of_bonding": 3, "is_polar": false, "nearest_neighbours_Å": {"Sr–As": 3.08, "Sr–Se": 3.08}, "neighbours": {"Sr": "1 Se at 3.08 Å and 3 As at 3.08 Å [SrSeAs₃, with angles of 96 and 121°]", "As": "6 Sr at 3.08 Å", "Se": "4 Sr at 3.08 Å"}, "lowest_mixture_of_other_formulas": [{"formula": "Sr3As2", "space_group": "Pnma", "share_of_atoms": 0.714, "formation_energy_eV_per_atom": -1.357, "structure_is_by_analogy": true}, {"formula": "SrSe", "space_group": "Fm-3m", "share_of_atoms": 0.286, "formation_energy_eV_per_atom": -2.388, "structure_is_from": "the Materials Project"}], "energy_above_that_mixture_meV_per_atom": 127}, "notes_on_the_results": {"notes": ["Through its 3 As and 1 Se, Sr shares edges with 3 Sr, and corners with 12 Sr (Sr–As/Se–Sr 96 to 180°).", "No moments survive from a start with parallel spins.", "The band gap is direct, at Γ."], "on_the_method": {"known_error": "On compounds with a large volume per atom in our tests, it missed measured formation enthalpies by 0.06 eV per atom and volumes by 1.7% on average. Its competing phases and elements may have used any of our builds. Put on one zero, their energies agreed within 0.13 meV per atom in nine of ten, but about one magnetic run in fifty ended in another state."}}, "run_times": {"relaxation_and_ground_state": ["The learned potential PET-MAD, first guess at the structure, which DFT may not use (14 atoms): 11 s on 4 vCPUs (AMD EPYC).", "r²SCAN+rVV10 single point (14 atoms, 16 k-points, spin-polarised): 13 s on 4 vCPUs (AMD EPYC).", "r²SCAN+rVV10 relaxation (14 atoms, 16 k-points, 5 steps): 16 s on 4 vCPUs (AMD EPYC).", "r²SCAN+rVV10 relaxation (14 atoms, 4×4×4 k-mesh, 2 steps): 7 s on 16 vCPUs (AMD EPYC).", "r²SCAN+rVV10 single point with band energies (14 atoms, 16 k-points, bands at 22 k-points): 7 s on 16 vCPUs (AMD EPYC).", "r²SCAN+rVV10 single point with band energies (14 atoms, 16 k-points, bands at 2 k-points): 8 s on 4 vCPUs (AMD EPYC).", "Together these used 6.9 vCPU-minutes."]}}